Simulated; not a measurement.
{"formula": "Ta4Ni2N", "space_group": "Fd-3m", "property": "shifts of the vibrations at Γ with pressure", "method": {"name": "harmonic modes at Γ, from force constants by perturbation theory in r²SCAN, in cells with 2% less and more volume, with the shape and atoms relaxed", "program": "The DFT code, with our own scripts for the modes and their slopes", "known_error": "In our only test on a metal, Sb, the slope was nearly twice the measured one, while in 14 insulators without moments, half of 62 measured slopes, all under 10 cm⁻¹ per GPa, were met within 0.4."}, "notes": ["A Grüneisen parameter is −d ln ν/d ln V, and a slope is that times the frequency over the bulk modulus, both at zero pressure and 0 K.", "In our tests, two codes' Grüneisen parameters differed by up to 0.15 for lines above 170 cm⁻¹, and mostly by up to 0.4 for those from 90 to 150, and none under 90 was compared. For a line near 90 cm⁻¹ that pressure softens fast, they were −5.9 and −4.4.", "In our tests on 20 non-magnetic metals in r²SCAN, 1.5 times the k-points along each axis changed the highest line's Grüneisen parameter by 3% or less in 18, and by 10 and 14% in the other two.", "The k-points can move a metal's low modes far: in our tests a denser mesh raised one by half in one metal, and made a large imaginary one real in another.", "The values leave out spin–orbit coupling."], "caution": "Some of these results are doubtful; see the notes after them.", "values": {"highest_mode_slope_cm-1_per_GPa": 3.6, "highest_mode_gruneisen_parameter": 1.53, "least_gruneisen_parameter_of_modes_from_50_cm-1": 0.6, "modes": [{"frequency_cm-1": 82, "symmetry": "Eu", "allowed_in": "neither Raman nor infrared", "gruneisen_parameter": 0.6, "slope_cm-1_per_GPa": 0.2, "kinetic_energy_and_motion": "Ta 97%"}, {"frequency_cm-1": 99, "symmetry": "Eu", "allowed_in": "neither Raman nor infrared", "gruneisen_parameter": 2.0, "slope_cm-1_per_GPa": 0.8, "kinetic_energy_and_motion": "Ta 78%, Ni 22%"}, {"frequency_cm-1": 104, "symmetry": "T2u", "allowed_in": "neither Raman nor infrared", "gruneisen_parameter": 1.4, "slope_cm-1_per_GPa": 0.6, "kinetic_energy_and_motion": "Ta 89%"}, {"frequency_cm-1": 105, "symmetry": "T1u", "allowed_in": "infrared", "gruneisen_parameter": 1.6, "slope_cm-1_per_GPa": 0.6, "kinetic_energy_and_motion": "Ta 74%, Ni 25%"}, {"frequency_cm-1": 107, "symmetry": "T2g", "allowed_in": "Raman", "gruneisen_parameter": 1.8, "slope_cm-1_per_GPa": 0.8, "kinetic_energy_and_motion": "Ta 94%"}, {"frequency_cm-1": 110, "symmetry": "Eg", "allowed_in": "Raman", "gruneisen_parameter": 1.6, "slope_cm-1_per_GPa": 0.7, "kinetic_energy_and_motion": "Ta 100%"}, {"frequency_cm-1": 124, "symmetry": "T1g", "allowed_in": "neither Raman nor infrared", "gruneisen_parameter": 1.4, "slope_cm-1_per_GPa": 0.7, "kinetic_energy_and_motion": "Ta 96%"}, {"frequency_cm-1": 130, "symmetry": "T2u", "allowed_in": "neither Raman nor infrared", "gruneisen_parameter": 1.7, "slope_cm-1_per_GPa": 0.9, "kinetic_energy_and_motion": "Ta 86%"}, {"frequency_cm-1": 133, "symmetry": "T1u", "allowed_in": "infrared", "gruneisen_parameter": 1.1, "slope_cm-1_per_GPa": 0.6, "kinetic_energy_and_motion": "Ta 81%, Ni 19%"}, {"frequency_cm-1": 141, "symmetry": "T2g", "allowed_in": "Raman", "gruneisen_parameter": 1.5, "slope_cm-1_per_GPa": 0.8, "kinetic_energy_and_motion": "Ta 67%, Ni 33%"}, {"frequency_cm-1": 143, "symmetry": "T1u", "allowed_in": "infrared", "gruneisen_parameter": 1.0, "slope_cm-1_per_GPa": 0.6, "kinetic_energy_and_motion": "Ta 97%"}, {"frequency_cm-1": 144, "symmetry": "T1g", "allowed_in": "neither Raman nor infrared", "gruneisen_parameter": 2.6, "slope_cm-1_per_GPa": 1.5, "kinetic_energy_and_motion": "Ta 98%"}, {"frequency_cm-1": 157, "symmetry": "A2u", "allowed_in": "neither Raman nor infrared", "gruneisen_parameter": 1.3, "slope_cm-1_per_GPa": 0.8, "kinetic_energy_and_motion": "Ta 98%"}, {"frequency_cm-1": 159, "symmetry": "A1g", "allowed_in": "Raman", "gruneisen_parameter": 1.5, "slope_cm-1_per_GPa": 0.9, "kinetic_energy_and_motion": "Ta 99%"}, {"frequency_cm-1": 162, "symmetry": "T1u", "allowed_in": "infrared", "gruneisen_parameter": 1.8, "slope_cm-1_per_GPa": 1.1, "kinetic_energy_and_motion": "Ta 98%"}, {"frequency_cm-1": 164, "symmetry": "A2u", "allowed_in": "neither Raman nor infrared", "gruneisen_parameter": 1.3, "slope_cm-1_per_GPa": 0.8, "kinetic_energy_and_motion": "Ta 59%, Ni 41%"}, {"frequency_cm-1": 172, "symmetry": "T2u", "allowed_in": "neither Raman nor infrared", "gruneisen_parameter": 1.4, "slope_cm-1_per_GPa": 0.9, "kinetic_energy_and_motion": "Ta 94%"}, {"frequency_cm-1": 195, "symmetry": "T2g", "allowed_in": "Raman", "gruneisen_parameter": 2.03, "slope_cm-1_per_GPa": 1.5, "kinetic_energy_and_motion": "Ta 94%"}, {"frequency_cm-1": 208, "symmetry": "T2g", "allowed_in": "Raman", "gruneisen_parameter": 1.86, "slope_cm-1_per_GPa": 1.5, "kinetic_energy_and_motion": "Ni 64%, Ta 36%"}, {"frequency_cm-1": 209, "symmetry": "T1u", "allowed_in": "infrared", "gruneisen_parameter": 1.71, "slope_cm-1_per_GPa": 1.4, "kinetic_energy_and_motion": "Ni 78%, Ta 22%"}, {"frequency_cm-1": 212, "symmetry": "T1g", "allowed_in": "neither Raman nor infrared", "gruneisen_parameter": 1.9, "slope_cm-1_per_GPa": 1.6, "kinetic_energy_and_motion": "Ni 94%"}, {"frequency_cm-1": 224, "symmetry": "T2g", "allowed_in": "Raman", "gruneisen_parameter": 1.74, "slope_cm-1_per_GPa": 1.5, "kinetic_energy_and_motion": "Ni 91%"}, {"frequency_cm-1": 224, "symmetry": "T2u", "allowed_in": "neither Raman nor infrared", "gruneisen_parameter": 2.13, "slope_cm-1_per_GPa": 1.8, "kinetic_energy_and_motion": "Ni 73%, Ta 27%"}, {"frequency_cm-1": 228, "symmetry": "Eg", "allowed_in": "Raman", "gruneisen_parameter": 1.78, "slope_cm-1_per_GPa": 1.6, "kinetic_energy_and_motion": "Ni 100%"}, {"frequency_cm-1": 233, "symmetry": "Eu", "allowed_in": "neither Raman nor infrared", "gruneisen_parameter": 2.11, "slope_cm-1_per_GPa": 1.9, "kinetic_energy_and_motion": "Ni 75%, Ta 25%"}, {"frequency_cm-1": 241, "symmetry": "A1g", "allowed_in": "Raman", "gruneisen_parameter": 1.67, "slope_cm-1_per_GPa": 1.6, "kinetic_energy_and_motion": "Ni 99%"}, {"frequency_cm-1": 246, "symmetry": "A2u", "allowed_in": "neither Raman nor infrared", "gruneisen_parameter": 1.72, "slope_cm-1_per_GPa": 1.6, "kinetic_energy_and_motion": "Ni 58%, Ta 42%"}, {"frequency_cm-1": 261, "symmetry": "T1u", "allowed_in": "infrared", "gruneisen_parameter": 1.97, "slope_cm-1_per_GPa": 2.0, "kinetic_energy_and_motion": "Ni 62%, Ta 38%"}, {"frequency_cm-1": 564, "symmetry": "T2u", "allowed_in": "neither Raman nor infrared", "gruneisen_parameter": 1.72, "slope_cm-1_per_GPa": 3.8, "kinetic_energy_and_motion": "N 95%; stretches Ta–N"}, {"frequency_cm-1": 576, "symmetry": "T1u", "allowed_in": "infrared", "gruneisen_parameter": 1.75, "slope_cm-1_per_GPa": 3.9, "kinetic_energy_and_motion": "N 95%; stretches Ta–N"}, {"frequency_cm-1": 598, "symmetry": "T1u", "allowed_in": "infrared", "gruneisen_parameter": 1.64, "slope_cm-1_per_GPa": 3.8, "kinetic_energy_and_motion": "N 99%; stretches Ta–N"}, {"frequency_cm-1": 610, "symmetry": "A2u", "allowed_in": "neither Raman nor infrared", "gruneisen_parameter": 1.65, "slope_cm-1_per_GPa": 3.9, "kinetic_energy_and_motion": "N 99%; stretches Ta–N"}, {"frequency_cm-1": 612, "symmetry": "Eu", "allowed_in": "neither Raman nor infrared", "gruneisen_parameter": 1.53, "slope_cm-1_per_GPa": 3.6, "kinetic_energy_and_motion": "N 99%; stretches Ta–N"}], "bulk_modulus_GPa": 259}, "structure": {"origin_choice": 2, "cell": {"a": 11.537}, "sites": [["Ta", "16c", 0, 0, 0], ["Ta", "48f", 0.441, 0.125, 0.125], ["Ni", "32e", 0.205, 0.205, 0.205], ["N", "16d", 0.5, 0.5, 0.5]], "relaxed_in": "r²SCAN", "starting_structure": "a calculated one from the Materials Project"}, "ground_state": {"method": "r²SCAN", "program": "dft", "energy_above_hull_meV_per_atom": 0, "magnetic_order": "none"}, "notes_on_the_results": {"notes": ["If it's really a metal, free electrons largely hide the infrared lines.", "A separate calculation of its harmonic spectrum, by frozen waves, found no imaginary mode at its own wavevectors."]}, "run_times": {"this_property": ["r²SCAN relaxation in a fixed cell, 3 runs (28 atoms, 6×6×6 k-mesh, 3 steps): 14 to 22 s each on 16 vCPUs (AMD EPYC), summing to 51 s.", "r²SCAN DFPT Γ-point phonons with their ground state, 3 runs (28 atoms, 6×6×6 k-mesh): 86 to 95 min each on 16 vCPUs (AMD EPYC), summing to 4.6 h.", "Together these used 74 vCPU-hours."]}}